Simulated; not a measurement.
{"formula": "Ag6CdF12", "space_group": "R-3", "property": "Bader charges", "method": {"name": "r²SCAN, with Bader's analysis of the density", "program": "our DFT code", "known_error": "In our tests on over 100 crystals, our DFT code's and VASP's mean charges of an element differed by 0.01 e in the median, and by about 0.3 e at most, in perchlorates, where our DFT code's match a calculation with all the electrons."}, "notes": ["A Bader charge is not an oxidation state: in a salt it's usually smaller, and in an alloy it also counts how the atoms share the space.", "Our own script averages the atoms' charges, and gives any maximum of the density on a bond between two like atoms of a non-metal or metalloid to those atoms.", "Electrons between the atoms, as in an electride, count as an atom's unless the density has a maximum there.", "The remaining notes are on the crystal's structure and ground state.", "Without a U, r²SCAN can turn an insulating oxide or halide with moments into a metal.", "r²SCAN can give a metal moments that are too large, or that the real one lacks, and can choose the wrong order."], "values": {"mean_charges_e": {"Ag": 1.13, "Cd": 1.52, "F": -0.69}, "mean_basin_volumes_Å3": {"Ag": 16.8, "Cd": 14.1, "F": 13.9}}, "structure": {"cell": {"a": 10.113, "c": 9.566}, "sites": [["Ag", "18f", 0.0391, 0.2593, 0.6539], ["Cd", "3a", 0, 0, 0], ["F", "18f", 0.0146, 0.1901, 0.8753], ["F", "18f", 0.0094, 0.2171, 0.3898]], "relaxed_in": "r²SCAN", "starting_structure": "a calculated one from the Alexandria database"}, "ground_state": {"method": "r²SCAN", "program": "our DFT code", "energy_above_hull_meV_per_atom": 38, "magnetic_order": "ferromagnetic"}, "run_times": {"this_property": ["Our DFT code, r²SCAN single point with Bader charges (19 atoms, 432 k-points, spin-polarised): 31 s on 16 vCPUs (AMD EPYC)."]}}